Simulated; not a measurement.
{"formula": "TiBi", "space_group": "P4/nmm", "property": "one free layer's structure and bands, and the energy to peel it off the crystal", "method": {"name": "r²SCAN+rVV10", "program": "dft", "known_error": "In our tests its exfoliation energies lay within the wide scatter of measurements for three crystals and 35% under the one measurement for a fourth, and of gapless layers only graphene has been compared, whose work function it put 0.3 eV too low."}, "notes": ["The layer's values leave out spin–orbit coupling.", "The layer was relaxed with about 14 Å of vacuum between its images, keeping its symmetry, and wasn't tested for distortions or unstable vibrations. Its cell is converged to about 0.3% by its stress, with any steps made between relaxations in fixed cells.", "The space group and the ground state are the bulk crystal's, as are the sizes of the errors in the later notes, though their warnings about the method hold for the layer too."], "caution": "Some of these results are doubtful; see the notes after them.", "values": {"exfoliation_energy_meV_per_Å2": 28.1, "exfoliation_energy_meV_per_atom": 87, "layer_band_gap_eV": 0.0, "layer_states_at_fermi_level_per_eV_per_atom": 0.65, "layer_work_function_eV": 4.43, "layer_magnetic_order": "none", "layer_thickness_between_outermost_nuclei_Å": 4.51, "layer_strain_when_freed_percent": 0.0, "layer_spacing_in_the_crystal_Å": 7.8, "shortest_contact_between_layers_Å": 4.12}, "structure": {"free_layer": {"layer_group_in_its_standard_setting": "p4/nmm", "cell": {"a": 3.527, "b": 3.527, "gamma": 90.0}, "columns": ["element", "x", "y", "height_Å"], "atoms": [["Ti", 0.5, 0.5, -0.711], ["Ti", 0.0, 0.0, 0.711], ["Bi", 0.0, 0.0, -2.254], ["Bi", 0.5, 0.5, 2.254]], "relaxed_in": "r²SCAN+rVV10"}, "bulk_crystal": {"origin_choice": 2, "cell": {"a": 3.527, "c": 7.797}, "sites": [["Ti", "2c", 0.25, 0.25, 0.0919], ["Bi", "2c", 0.25, 0.25, 0.7103]], "relaxed_in": "r²SCAN+rVV10", "starting_structure": "a calculated one from the Open Quantum Materials Database"}}, "ground_state": {"method": "r²SCAN+rVV10", "program": "dft", "energy_above_hull_meV_per_atom": 37, "magnetic_order": "none"}, "notes_on_the_results": {"notes": ["The shortest contact between the crystal's layers is Bi–Bi, which may be partly a chemical bond, unlike those in the van der Waals crystals of our tests.", "The remaining notes are on the crystal's structure and ground state.", "Another structure of this formula, one built by analogy with a form of TiSb, in space group P6_3/mmc, lies 8 meV per atom below the crystal."]}, "run_times": {"this_property": ["r²SCAN+rVV10 single point, 5 runs (4 atoms): from 10 s (256 k-points, cell with vacuum) to 24 s (256 k-points, spin-polarised, cell with vacuum) on 4 vCPUs (AMD EPYC), summing to 84 s.", "r²SCAN+rVV10 single point (4 atoms, 2,304 k-points): 10 s on 16 vCPUs (AMD EPYC).", "r²SCAN+rVV10 relaxation in a fixed cell, 2 runs (4 atoms, 256 k-points, cell with vacuum): 13 s (3 steps) and 19 s (5 steps) on 4 vCPUs (AMD EPYC).", "r²SCAN+rVV10 single point with band energies (4 atoms, 256 k-points, bands at 124 k-points, cell with vacuum): 20 s on 4 vCPUs (AMD EPYC).", "Together these used 12 vCPU-minutes."]}}